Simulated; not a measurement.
{"step": "SiH3OH* → SiH3* + OH*", "face": "CsCl-type RuSi(110)", "about": "Part of a network of reactions for the thermal atomic layer deposition of RuSi on itself. The slab was cut from the crystal at rev-vdW-DF2's lattice (a = 2.931 Å), and is 6.3 Å thick, with its lowest 50% of atoms held and Ru and Si outermost. In rev-vdW-DF2 it had the lowest surface energy of 8 endings of 5 low-index faces that aren't polar, each in its smallest cell, at chemical potentials midway between those of the film's equilibria with its two neighbouring solids. In rev-vdW-DF2's tests of this slab with Cl, CO and an adatom, a finer k-mesh than the energies' moved an energy of adsorption by up to 0.03 eV (1.5%), a wider cell (where the site was the same) by 0.02 eV (1.1%), and more held layers by 0.04 eV (2.2%), where the percentages are of those energies' mean size. The film is taken to be this form of the crystal, though it may grow in another, or be amorphous.", "method": "Plane-wave PAW DFT in our DFT code. rev-vdW-DF2 made the structures and vibrations, from starts that learned potentials proposed, and r²SCAN+rVV10, optB88-vdW and RPBE are single points on those structures. optB88-vdW is close kin to rev-vdW-DF2, so their agreement shows little, and RPBE has no dispersion, so it binds large fragments too weakly. A star marks what is adsorbed. Each fragment is alone in its cell on a clean face, where a film that grows is crowded and rough. Energies are electronic, with no zero-point energy unless they say so. The slab is Ru32Si32, with its lowest 32 atoms held, in a cell of 0.97 nm² by 22.5 Å, with a dipole correction. Its k-mesh is 2×2 shifted for structures and 3×3 for energies, which are extrapolated from a Gaussian smearing of 0.2 eV. Each energy had a search for lower electronic states. rev-vdW-DF2's also tested for a magnet, and the other methods have spin only where it found one. Wavenumbers are with the slab held still, so by the reduced mass the stretch of a bond to one of its atoms is too low, by up to about half where that atom is much the lighter. Reactants and products are each at their lowest found, and apart, from runs that aren't among those timed here. For a metal complex that any cycle doses, a whole silane, H2, O2, O3 and N2O, that is only among the forms in which it lands from the gas. Free molecules and solids were relaxed in rev-vdW-DF2 too, in cells and meshes of their own, and each method has one cutoff for them and the slab. Atoms count as bonded within 1.22 times the sum of their covalent radii plus 0.1 Å, and hollows of different stacking aren't told apart.", "search": "The learned potential PET-MAD began 18 scans and 40 guesses with the bonds half made, and refined the lowest, which it also tried at 24 other places. Another learned potential climbed from 32 copies of the lowest tops. DFT tried 1 of the lowest paths, and a lower one may exist. Moves between sites and conformers are taken to be faster than the step. One calculator jumped between all these structures, which is the likely cause of any warning on its trajectory's energy.", "known_errors": ["Against 15 barriers of small molecules on Ru, Rh, Ir and NiAl, derived from measurements (three are those of functionals that match molecular beams, one of them RPBE), the mean absolute error was 0.41 eV (46% of the mean size) in rev-vdW-DF2, 0.50 (55%) in r²SCAN+rVV10, 0.35 (39%) in optB88-vdW and 0.16 (18%) in RPBE. On average rev-vdW-DF2 put the 7 from the gas 0.56 eV (77%) too low, the 5 splittings on the surface 0.29 eV (31%) too low and the 3 recombinations 0.28 eV (22%) too high. In rev-vdW-DF2, 29 differences between them of over 0.2 eV (0.87 on average) were 58% off, and 86% had the right sign. So rev-vdW-DF2 missed our pass mark (0.2 eV and 25%, with differences under 50% off and 85% right in sign). RPBE met it. Trends between faces are barely tested. No measured case had a halogen, a precursor or a large ligand, or was on Mo or a silicide.", "A random 162 steps were searched again on PET-MAD alone, about three times as hard and from another seed. In rev-vdW-DF2 its top was over 0.1 eV lower (about 14% of a typical barrier) in 24, and that much higher in 11. Only 10 of the lower ones were converged saddles that lead to the products, and those were at most 0.5 eV lower.", "As a test of the program alone, VASP made r²SCAN+rVV10 single points on the same structures for 1099 steps of smaller fragments without spin. Its barriers differed from our DFT code's by a mean 0.004 eV (0.6% of their mean size), and by at most 0.03."], "outcome": "The top is a saddle that was converged on DFT's forces, with a negative curvature along its mode. DFT relaxations from its two sides gave the structures before and after it. Those could stop at 0.05 eV/Å, so either may be a shelf and no true minimum.", "top_above_the_reactants_eV": {"rev-vdW-DF2": 0.93, "r²SCAN+rVV10": 1.02, "optB88-vdW": 0.84, "RPBE": 1.06, "range": "0.22 eV, 23% of their mean size (0.18 eV without RPBE)"}, "top_above_the_free_molecule_eV": {"rev-vdW-DF2": -0.83, "r²SCAN+rVV10": -0.98, "optB88-vdW": -0.72, "RPBE": 0.0, "range": "0.98 eV, 155% of their mean size (0.26 eV without RPBE)", "signs": "too near zero to tell"}, "reaction_energy_eV": {"rev-vdW-DF2": 0.66, "r²SCAN+rVV10": 0.8, "optB88-vdW": 0.46, "RPBE": 0.6, "range": "0.34 eV, 54% of their mean size (0.34 eV without RPBE)", "signs": "agree"}, "rates": {"about": "By transition-state theory, at kT/h over the highest in free energy of the top and the two sides, with no tunnelling, diffusion or count of equivalent paths. Where two fragments meet, a constant is per site, and is to be multiplied by both coverages. The adsorbate's atoms vibrate harmonically on a rigid slab, with imaginary modes and those under 50 cm⁻¹ raised to that, which understates the entropy of what is loosely bound.", "°C": [200, 300, 400], "forward": {"rev-vdW-DF2_zero_point_change_to_the_top_eV": -0.05, "rev-vdW-DF2_prefactor_over_the_top_at_300_°C_per_s": "1.9e+12", "log10_rate_constant_per_s": {"rev-vdW-DF2": [2.9, 4.5, 5.7], "r²SCAN+rVV10": [1.9, 3.7, 5.0], "optB88-vdW": [3.7, 5.3, 6.3], "RPBE": [1.4, 3.3, 4.7], "range": [2.3, 2.0, 1.6], "range_without_RPBE": [1.8, 1.6, 1.3]}}, "backward": {"rev-vdW-DF2_zero_point_change_to_the_top_eV": -0.04, "rev-vdW-DF2_prefactor_over_the_top_at_300_°C_per_s": "1.1e+12", "log10_rate_constant_per_s": {"rev-vdW-DF2": [9.6, 10.0, 10.3], "r²SCAN+rVV10": [10.2, 10.5, 10.8], "optB88-vdW": [8.3, 9.0, 9.5], "RPBE": [7.6, 8.4, 8.9], "range": [2.6, 2.1, 1.9], "range_without_RPBE": [1.9, 1.5, 1.3]}}, "from_the_gas": {"about": "Of an ideal gas that is trapped at every collision, and then either leaves or takes this step, on 15 sites a nm².", "collisions_per_site_and_s_at_10_Pa": [12000.0, 11000.0, 9800.0], "log10_chance_per_collision": {"rev-vdW-DF2": [0.0, 0.0, 0.0], "r²SCAN+rVV10": [0.0, 0.0, 0.0], "optB88-vdW": [0.0, 0.0, -0.1], "RPBE": [-4.7, -4.7, -4.6], "range": [4.7, 4.7, 4.6], "range_without_RPBE": [0.0, 0.0, 0.1]}}}, "in_rev-vdW-DF2": {"apart": {"SiH3OH*": "Si to 2 Ru; H to 1 Ru (×2)", "OH*": "O to 1 Si", "SiH3*": "Si to 2 Ru; H to 1 Ru"}, "along_the_path": {"before": {"eV_against_the_top_on_the_structures_mesh": -0.89, "parting_O1–Si3_Å": 1.67, "bonded": "Si to 2 Ru; H to 1 Ru (×2)"}, "top": {"eV_against_the_top_on_the_structures_mesh": 0.0, "parting_O1–Si3_Å": 2.56, "bonded": "O to 1 Si; Si to 2 Ru and 2 Si; H to 1 Ru (×2)"}, "after": {"eV_against_the_top_on_the_structures_mesh": -0.07, "parting_O1–Si3_Å": 3.04, "bonded": "O to 1 Si; Si to 2 Ru and 1 Si; H to 1 Ru (×2)"}}, "at_the_top": {"bonds_to_the_slab_Å": {"O1–Si(s)": [1.72], "Si3–Ru(s)": [2.31, 2.34], "Si3–Si(s)": [2.49, 2.91], "H4–Ru(s)": [1.68], "H5–Ru(s)": [1.68]}, "own_bonds_Å": {"O1–H2": 0.97, "Si3–H4": 1.84, "Si3–H5": 1.87, "Si3–H6": 1.48}, "bader_charge_e": -0.42, "bader_charges_e": {"O1": -1.38, "H2": 0.56, "Si3": 1.52, "H4": -0.28, "H5": -0.24, "H6": -0.61}, "work_function_eV": {"clean": 5.14, "with_it": 4.52}, "d_band_centre_of_the_bonded_atoms_when_clean_eV": -1.33, "largest_move_of_a_slab_atom_Å": 0.74, "wavenumbers_cm-1": "139i 159 171 247 321 361 419 443 522 537 584 693 756 832 1741 1761 2206 3659", "structure_Å": "O1 0.00 0.00 2.40; H2 0.20 -0.80 2.91; Si3 -2.06 1.33 1.69; H4 -2.68 -0.40 1.65; H5 -0.67 2.58 1.64; H6 -2.39 1.56 3.12; Si(s) 0.25 -0.12 0.70; Si(s) -3.53 2.39 -0.02; Ru(s) -0.67 2.13 0.02; Ru(s) -2.54 -0.19 -0.01"}}, "doubts": ["Some of these results are doubtful; see the notes after them."], "notes_on_the_results": {"doubts": ["On PET-MAD the molecule broke as it landed in 11 of 40 tries, so it probably also has a faster way to split than this one."]}, "run_times": ["a search for a fragment's poses with the learned potential PET-MAD (70 atoms): 214 s on 16 vCPUs (AMD EPYC).", "a search for a step's saddles with the learned potential PET-MAD (70 atoms): 518 s on 16 vCPUs (AMD EPYC).", "rev-vdW-DF2 search for a saddle and its ends in our DFT code, with the learned potential PET-MAD choosing the steps (70 atoms): 243 s on 16 vCPUs (AMD EPYC).", "rev-vdW-DF2 relaxation of a slab in our DFT code (64 atoms): 22 s on 16 vCPUs (AMD EPYC).", "rev-vdW-DF2 single point on a slab in our DFT code, with a search for lower electronic states, 3 runs (64 to 70 atoms): 13 to 180 s each on 16 vCPUs (AMD EPYC).", "r²SCAN+rVV10 single point on a slab in our DFT code, with a search for lower electronic states, 2 runs (64 to 70 atoms): 57 to 73 s each on 16 vCPUs (AMD EPYC).", "optB88-vdW single point on a slab in our DFT code, with a search for lower electronic states, 2 runs (64 to 70 atoms): 25 to 42 s each on 16 vCPUs (AMD EPYC).", "RPBE single point on a slab in our DFT code, with a search for lower electronic states, 2 runs (64 to 70 atoms): 15 to 20 s each on 16 vCPUs (AMD EPYC).", "searches for saddles and their ends with a learned potential, and not DFT (70 atoms): 29 s on one shared H100.", "rev-vdW-DF2 force constants of an adsorbate by finite differences in our DFT code (70 atoms): 251 s on 16 vCPUs (AMD EPYC)."]}